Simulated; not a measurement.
{"formula": "Zr4Ga3", "space_group": "P6/mmm", "property": "orbital make-up of the electronic states", "method": {"name": "r²SCAN, with Löwdin's projections of the states", "program": "our DFT code", "known_error": "In our tests on 61 crystals, our DFT code and VASP agreed within 0.05 eV on a centre and 1 point on a share nine times in ten, but another choice of orbitals often changes a share by 10 to 60% of itself, and typically moves a centre by 0.1 eV, or by 0.3 for an early metal's d and 0.7 for a metal's p."}, "notes": ["Our DFT code projects the states on free atoms' orbitals, made orthogonal by Löwdin's method, and our own script averages over energy, so counts and shares are approximate.", "A shell's centre is the mean energy of the middle 80% of its filled states, over all its element's atoms, and its marks are the means around their 10% and 90% points. Its count includes its share of the bonds, so a formally empty shell has one too.", "Energies are from the Fermi level, and states are counted down to −17 eV. A shell may have gaps between its marks, so its centre is a mean and needn't be a level. Weight in a distant band can pull a mark far out, and the centre too.", "Densities of states are of both spins, and are converged to about 5%, except beside narrow peaks and in dips. Those at the Fermi level are averaged over about 0.1 eV, so beside a steep edge they take in its tail.", "The rest of the states lies in shells that aren't named, such as most elements' outer s, or in no orbital, as between the atoms. Most metals' empty p shells aren't projected on, so their neighbours' counts and shares take in part of that weight."], "values": {"filled_shells": {"Zr 4d": {"electrons_per_atom": 3.1, "centre_eV": -1.52, "lower_mark_eV": -4.0, "upper_mark_eV": -0.5}, "Ga 4s": {"electrons_per_atom": 1.0, "centre_eV": -6.75, "lower_mark_eV": -9.4, "upper_mark_eV": -2.7}, "Ga 4p": {"electrons_per_atom": 2.3, "centre_eV": -3.02, "lower_mark_eV": -7.4, "upper_mark_eV": -0.8}}, "states_at_the_fermi_level_per_eV_per_atom": 0.35, "mean_states_per_eV_per_atom_in_ranges_from_the_fermi_level": {"−1.5 to 0 eV": 0.9, "−0.3 to 0 eV": 0.38, "0 to 0.3 eV": 0.34, "0 to 1.5 eV": 0.58}, "shares_at_the_fermi_level_percent": {"Zr 4d": 82, "Ga 4p": 11, "Ga 4s": 1, "the rest": 6}, "states_at_the_fermi_level_per_eV_per_atom_of_its_element": {"Zr 4d": 0.5, "Ga 4s": 0.009, "Ga 4p": 0.09}}, "structure": {"cell": {"a": 5.401, "c": 5.3}, "sites": [["Zr", "2c", "1/3", "2/3", 0], ["Zr", "2e", 0, 0, 0.2413], ["Ga", "3g", 0.5, 0, 0.5]], "relaxed_in": "r²SCAN", "starting_structure": "a calculated one from the Alexandria database"}, "ground_state": {"method": "r²SCAN", "program": "our DFT code", "energy_above_hull_meV_per_atom": 62, "magnetic_order": "none"}, "notes_on_the_results": {"notes": ["Within 1.5 eV of the Fermi level the density of states, per eV and atom and averaged over about 0.1 eV, is highest (1.51) at −1.00 eV. It stays above half of that from −1.83 to −0.63 eV, which reaches beyond those 1.5 eV. Within 1.5 eV of the Fermi level it is lowest (0.33) at +0.10 eV."]}, "run_times": {"this_property": ["Our DFT code, r²SCAN single point with density of states (7 atoms, 448 k-points, 2,548-point k-mesh for the density of states): 25 s on 4 vCPUs (AMD EPYC)."]}}